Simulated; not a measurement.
{"series": "Capture at the levels of Al_Zr–Sr_Hf in Hf₀.₅Zr₀.₅O₂ in hafnia's polar orthorhombic form, with Hf and Zr in alternate (001) planes", "what_changes": "the charge", "about": "These values are gathered from the members' own records, and the series may have further members that aren't given here. A pair of members is compared in the methods that have both. The methods disagree on it if two put it in opposite orders, each by more than any stated margin, and it's otherwise too close to tell if one is within that margin. Signs are counted likewise. A percentage is null where the mean size is within the margin. Agreement between methods doesn't show that they're right.", "quantities": [{"quantity": "the level above the valence band, in eV", "methods_and_checks": ["DFT, in supercells of 120 to 224 sites, with the screened hybrid HSE06, r²SCAN with 1/ε∞ of exact exchange (DD-r²SCAN), the middle-range hybrid HISS and plain r²SCAN. Each has its own band edges and its own curves, along the line between the two charges' minima. A small v is a vacancy. HSE06's levels passed their lab check, missing 55 measured ones, mostly in Si, Ge and GaN, by 0.13 eV on average (10% of the gap), while HISS's and r²SCAN's failed it. HSE06's differences within a host missed by 0.14 eV, nearly their own mean size, its only three in oxides were about 0.4 eV too shallow, and no gate oxide or silicon nitride was checked."], "members": [{"member": "(0/-1)", "note": "Its own record has further notes.", "HSE06": 1.28, "DD-r²SCAN": 1.6, "HISS": 1.73, "r²SCAN": 0.61}, {"member": "(-2/-3)", "note": "-2 is never the stable charge. Its own record has further notes.", "HSE06": 1.53, "DD-r²SCAN": 1.9, "HISS": 1.99, "r²SCAN": 0.88}], "agreement": {"margin": 0.03, "all methods": {"on_each_member's_sign": {"disagree": 0}, "on_each_pair's_order": {"disagree": 0}}, "DD-r²SCAN against HSE06": {"on_each_member's_sign": {"disagree": 0}, "on_each_pair's_order": {"disagree": 0}, "mean_difference": 0.345, "mean_absolute_difference_as_percent_of_the_mean_size": 24.6, "mean_absolute_difference_in_changes_between_members_as_percent_of_their_mean_size": 20.0}, "HISS against HSE06": {"on_each_member's_sign": {"disagree": 0}, "on_each_pair's_order": {"disagree": 0}, "mean_difference": 0.455, "mean_absolute_difference_as_percent_of_the_mean_size": 32.4, "mean_absolute_difference_in_changes_between_members_as_percent_of_their_mean_size": 4.0}, "r²SCAN against HSE06": {"on_each_member's_sign": {"disagree": 0}, "on_each_pair's_order": {"disagree": 0}, "mean_difference": -0.66, "mean_absolute_difference_as_percent_of_the_mean_size": 47.0, "mean_absolute_difference_in_changes_between_members_as_percent_of_their_mean_size": 8.0}}}, {"quantity": "the mean of the two charges' relaxation energies, in eV", "methods_and_checks": ["DFT, in supercells of 120 to 224 sites, with the screened hybrid HSE06, r²SCAN with 1/ε∞ of exact exchange (DD-r²SCAN), the middle-range hybrid HISS and plain r²SCAN. Each has its own band edges and its own curves, along the line between the two charges' minima. A small v is a vacancy. These missed their lab check: 20 in HSE06, mostly in GaN, were too large by 0.17 eV on average (53% of their mean), as an offset and not a factor, though changes within a host were good to 28%."], "members": [{"member": "(0/-1)", "note": "Its own record has further notes. HSE06's, DD-r²SCAN's and r²SCAN's rest on an extended curve.", "HSE06": 1.4, "DD-r²SCAN": 1.46, "HISS": 1.6, "r²SCAN": 1.12}, {"member": "(-2/-3)", "note": "-2 is never the stable charge. Its own record has further notes. HISS's and r²SCAN's rest on an extended curve.", "HSE06": 1.55, "DD-r²SCAN": 1.62, "HISS": 1.9, "r²SCAN": 1.36}], "agreement": {"margin": 0.03, "all methods": {"on_each_member's_sign": {"disagree": 0}, "on_each_pair's_order": {"disagree": 0}}, "DD-r²SCAN against HSE06": {"on_each_member's_sign": {"disagree": 0}, "on_each_pair's_order": {"disagree": 0}, "mean_difference": 0.065, "mean_absolute_difference_as_percent_of_the_mean_size": 4.4, "mean_absolute_difference_in_changes_between_members_as_percent_of_their_mean_size": 6.7}, "HISS against HSE06": {"on_each_member's_sign": {"disagree": 0}, "on_each_pair's_order": {"disagree": 0}, "mean_difference": 0.275, "mean_absolute_difference_as_percent_of_the_mean_size": 18.6, "mean_absolute_difference_in_changes_between_members_as_percent_of_their_mean_size": 100.0}, "r²SCAN against HSE06": {"on_each_member's_sign": {"disagree": 0}, "on_each_pair's_order": {"disagree": 0}, "mean_difference": -0.235, "mean_absolute_difference_as_percent_of_the_mean_size": 15.9, "mean_absolute_difference_in_changes_between_members_as_percent_of_their_mean_size": 60.0}}}, {"quantity": "the classical barrier to capturing an electron, in eV, where the level is in the gap and the curves give one under 2.5", "methods_and_checks": ["DFT, in supercells of 120 to 224 sites, with the screened hybrid HSE06, r²SCAN with 1/ε∞ of exact exchange (DD-r²SCAN), the middle-range hybrid HISS and plain r²SCAN. Each has its own band edges and its own curves, along the line between the two charges' minima. A small v is a vacancy. These missed their lab check: half of 16 in HSE06 were 0.12 to 2.3 eV where the measured activation energy is under 0.09, so a high one doesn't show that the real capture is slow."], "members": [{"member": "(0/-1)", "note": "Its own record has further notes."}, {"member": "(-2/-3)", "note": "-2 is never the stable charge. Its own record has further notes."}]}, {"quantity": "the classical barrier to capturing a hole, in eV, where the level is in the gap and the curves give one under 2.5", "methods_and_checks": ["DFT, in supercells of 120 to 224 sites, with the screened hybrid HSE06, r²SCAN with 1/ε∞ of exact exchange (DD-r²SCAN), the middle-range hybrid HISS and plain r²SCAN. Each has its own band edges and its own curves, along the line between the two charges' minima. A small v is a vacancy. These missed their lab check: half of 16 in HSE06 were 0.12 to 2.3 eV where the measured activation energy is under 0.09, so a high one doesn't show that the real capture is slow."], "members": [{"member": "(0/-1)", "note": "Its own record has further notes. HSE06's, DD-r²SCAN's, HISS's and r²SCAN's rest on an extended curve.", "HSE06": 0.0, "DD-r²SCAN": 0.02, "HISS": 0.01, "r²SCAN": 0.04}, {"member": "(-2/-3)", "note": "-2 is never the stable charge. Its own record has further notes. HSE06's, DD-r²SCAN's, HISS's and r²SCAN's rest on an extended curve.", "HSE06": 0.0, "DD-r²SCAN": 0.02, "HISS": 0.0, "r²SCAN": 0.03}], "agreement": {"margin": 0.03, "all methods": {"on_each_member's_sign": {"agree": 0, "disagree": 0}, "on_each_pair's_order": {"agree": 0, "disagree": 0}}, "DD-r²SCAN against HSE06": {"on_each_member's_sign": {"agree": 0, "disagree": 0}, "on_each_pair's_order": {"agree": 0, "disagree": 0}, "mean_difference": 0.02, "mean_absolute_difference_as_percent_of_the_mean_size": null, "mean_absolute_difference_in_changes_between_members_as_percent_of_their_mean_size": null}, "HISS against HSE06": {"on_each_member's_sign": {"agree": 0, "disagree": 0}, "on_each_pair's_order": {"agree": 0, "disagree": 0}, "mean_difference": 0.005, "mean_absolute_difference_as_percent_of_the_mean_size": null, "mean_absolute_difference_in_changes_between_members_as_percent_of_their_mean_size": null}, "r²SCAN against HSE06": {"on_each_member's_sign": {"agree": 0, "disagree": 0}, "on_each_pair's_order": {"agree": 0, "disagree": 0}, "mean_difference": 0.035, "mean_absolute_difference_as_percent_of_the_mean_size": null, "mean_absolute_difference_in_changes_between_members_as_percent_of_their_mean_size": null}}}]}